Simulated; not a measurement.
{"formula": "KIO3", "space_group": "R3c", "property": "band gap", "method": {"name": "HSE06, without phonons or spin–orbit coupling, but for the values that name the coupling", "program": "dft"}, "notes": ["The change that spin–orbit coupling makes to the gap is from HSE06 made self-consistent with it."], "values": {"band_gap_eV": 4.08, "gap_type": "direct", "valence_top_at": "Γ", "conduction_bottom_at": "Γ", "least_direct_gap_eV": 4.08, "band_gap_with_spin_orbit_eV": 3.85, "least_direct_gap_with_spin_orbit_eV": 3.85}, "measured": ["Measured on KIO3 (P1): optical gap 4.02 eV (single crystal, 298 K, optical absorption edge)."], "structure": {"cell": {"a": 6.295, "c": 15.536}, "sites": [["K", "6a", 0, 0, 0], ["I", "6a", 0, 0, 0.2496], ["O", "18b", 0.047, 0.4632, 0.4711]], "relaxed_in": "r²SCAN", "starting_structure": "a calculated one from the Materials Project"}, "ground_state": {"method": "r²SCAN", "program": "dft", "energy_above_hull_meV_per_atom": 0, "band_gap_eV": 3.32, "band_gap_with_spin_orbit_eV": 3.1, "magnetic_order": "none"}, "notes_on_the_results": {"on_the_method": {"known_error": "In our tests on crystals other than halides to which it gave 4 to 6 eV, HSE06 missed 14 measured band gaps by 0.4 eV on average, nearly always too narrow, and 28 edges of absorption by as much, either way."}}, "run_times": {"this_property": ["HSE06 single point with band energies, 2 runs (10 atoms, 3×3×3 k-mesh, bands at 1 k-point): 8 to 11 s each on 16 vCPUs (AMD EPYC).", "HSE06+SOC single point with band energies (10 atoms, 3×3×3 k-mesh, bands at 1 k-point): 91 s on 16 vCPUs (AMD EPYC).", "Together these used 29 vCPU-minutes."]}}